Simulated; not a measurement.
{"material": "AlN with La on 8.33% of the cation sites, with the dopants confined to every second basal plane, stress-free", "series": ["AlN with 4 La on cation sites, in a cell of 48 formula units, stress-free: the dopants' arrangement changes", "AlN with 4 X on cation sites, in a cell of 48 formula units, with the dopants confined to every second basal plane, stress-free: the element X changes", "AlN with n La on cation sites, in a cell of 48 formula units, with the dopants confined to every second basal plane, stress-free: the number n changes"], "method": "Plane-wave PAW DFT in our DFT code, with static nuclei, in a neutral periodic cell of 48 formula units, Al44La4N48. Structures were searched with the learned potential PET-MAD, which also proposed the steps, and relaxed on r²SCAN+rVV10's forces at the k-point (¼, ¼, ¼). Values in r²SCAN, PBEsol and LDA are each relaxed again in that functional, on its own lattice, and HSE06's are single points on the r²SCAN+rVV10 structures. Energies, gaps and charges are taken on four k-points that include Γ, after a search for lower electronic states, which also tries spin in the main method, and in the others if the gap is narrow. A gap is between the last filled and the first empty level there, a defect's included. The smooth cutoff is centred at 570 eV, or 510 eV in HSE06. The cell's size and c/a are free, and it keeps its hexagonal shape. Coordinations are Hoppe's effective ones, with their weighted bond lengths. The dopants' and vacancies' sites aren't searched again in the reversed state, so it can differ in energy. Uniform reversal is a climbing elastic band on which the columns of atoms along c are held in step. The atoms are otherwise free. A barrier is its top over the starting state. That top wasn't tested for a second unstable direction, so a lower way may lie beside it. The polarisation is half the charge that a reversal moves along c, by Berry phases. Those phases, and the images' and the reversed state's energies, are at (¼, ¼, ¼). The steepest slope is the field along c at which the band's own path would run downhill throughout. Nothing is relaxed in a field, so it only estimates the intrinsic coercive field. Real films switch by nuclei and moving walls, at lower fields. The free path holds no atoms, and its barrier depends on the cell's size. It was searched with PET-MAD, on which its way between the saddles rests. The other methods have only the saddle that is highest in the main one.", "known_errors": ["The checks against measurements give mean differences, for r²SCAN+rVV10 unless another method is named. Our marks were set beforehand. A value's is in brackets, and changes between compositions or stresses have to be within 50% of their size, with 80% going the right way.", "The polarisation, against the remanent one of AlScN, AlBN, AlYN, AlGdN, GaScN and ZnMgO films: 7% off on 15 values (mark 10%); the changes are 37% off; 6 of 6 go the right way. This met our marks.", "The steepest slope of a uniform reversal's energy against its polarisation, in stress-free cells, against alloy films' coercive fields: 4.0 times as large on 9 values (mark 50%). This missed our marks. In clamped AlScN it's 6 times. Films switch by nuclei and moving walls.", "That slope's relative changes, against those of coercive fields: the changes are 39% off; 12 of 14 go the right way. This met our marks.", "Barriers have no measured values. Other dopants weren't checked, nor the effects of vacancies.", "VASP's r²SCAN+rVV10 differs by 1% on 6 barriers (of 228 meV per formula unit on average).", "In undoped crystals, on 24 barriers (of 409 meV per formula unit on average), the differences from the RPA are 3% for r²SCAN+rVV10, 4% for r²SCAN, 8% for PBEsol, 4% for LDA and 2% for HSE06.", "The free path is searched twice, the second time harder, and the lower sound one is kept. ", "Our DFT code warns that the Berry phases' mesh is coarse, but 2×2×4 k-points changed 7 polarisations by 0.2% at most.", "Another quasi-random arrangement of the dopants changed 12 uniform barriers by 4% on average, and 19 meV per formula unit at most."], "starting_state": {"r²SCAN+rVV10": {"a_A": 3.174, "c_A": 5.093, "c_over_a": 1.604, "mean_u": 0.3812, "least_and_most_buckling_of_a_column_A": [0.12, 0.72], "volume_per_cation_site_A3": 22.22, "by_element": {"Al": {"coordination": 4.0, "bond_A": 1.904, "bader_charge_e": 2.49}, "La": {"coordination": 4.2, "bond_A": 2.321, "bader_charge_e": 1.81}, "N": {"coordination": 3.7, "bond_A": 1.908, "bader_charge_e": -2.43}}}, "gap_eV": {"r²SCAN+rVV10": 3.2, "HSE06": 4.03}}, "uniform_reversal": {"by the layered hexagonal structure": {"motion": "Each buckled layer flattens, and buckles the other way.", "barrier_meV_per_formula_unit": {"r²SCAN+rVV10": 325.4, "r²SCAN": 333.2, "PBEsol": 272.9, "LDA": 277.3, "HSE06": 318.3}, "polarisation_uC_per_cm2": {"r²SCAN+rVV10": 128.7, "r²SCAN": 128.3, "PBEsol": 127.4, "LDA": 129.5}, "steepest_slope_as_a_field_there_and_back_MV_per_cm": {"r²SCAN+rVV10": [45.7, 45.8], "r²SCAN": [46.4, 46.2], "PBEsol": [38.0, 38.7], "LDA": [39.7, 39.6]}, "reversed_state's_energy_meV_per_formula_unit": {"r²SCAN+rVV10": 0.0, "r²SCAN": 0.0, "PBEsol": 0.0, "LDA": 0.0}, "r²SCAN+rVV10": {"anions'_mean_travel_against_the_cations_A": 1.21, "effective_charge_of_an_anion_over_that_travel_e": -2.95, "images": {"charge_switched_uC_per_cm2": [0.0, 6.0, 14.7, 28.9, 51.8, 85.0, 129.2, 172.3, 205.2, 228.0, 242.4, 251.3, 257.3], "energy_meV_per_formula_unit": [0.0, 19.3, 74.6, 156.2, 246.7, 311.9, 325.5, 312.0, 247.9, 158.1, 76.1, 19.3, 0.0], "largest_force_left_eV_per_A": 0.05}}, "top": {"r²SCAN+rVV10": {"a_A": 3.405, "c_A": 4.234, "c_over_a": 1.244, "mean_u": 0.5005, "least_and_most_buckling_of_a_column_A": [0.0, 0.0], "volume_per_cation_site_A3": 21.26, "by_element": {"Al": {"coordination": 4.4, "bond_A": 1.957, "bader_charge_e": 2.51}, "La": {"coordination": 4.8, "bond_A": 2.313, "bader_charge_e": 1.78}, "N": {"coordination": 4.2, "bond_A": 1.963, "bader_charge_e": -2.45}}}, "gap_eV": {"r²SCAN+rVV10": 2.41, "HSE06": 3.07}}}}, "lowest_free_path_found": {"search": "PET-MAD relaxed 10 paths, towards 1 reversed state. The one that was kept, by its r²SCAN+rVV10 top, began as the route by the layered hexagonal structure, taken by single columns. It has 22 high summits in PET-MAD, of which r²SCAN+rVV10 refined 1.", "barrier_meV_per_formula_unit": {"r²SCAN+rVV10": 75.6, "r²SCAN": 70.8, "PBEsol": 75.7, "LDA": 79.1, "HSE06": 71.2}, "r²SCAN+rVV10": {"barrier_eV_per_cell": 3.63, "barrier_over_the_lowest_uniform_one": 0.23, "columns_at_the_top": {"under a fifth of the way": 8, "on their way": 1, "over four fifths of the way": 15}}, "top": {"r²SCAN+rVV10": {"a_A": 3.175, "c_A": 5.208, "c_over_a": 1.64, "mean_u": 0.5357, "least_and_most_buckling_of_a_column_A": [-0.74, 0.8], "volume_per_cation_site_A3": 22.74, "by_element": {"Al": {"coordination": 3.9, "bond_A": 1.897, "bader_charge_e": 2.49}, "La": {"coordination": 4.1, "bond_A": 2.334, "bader_charge_e": 1.83}, "N": {"coordination": 3.7, "bond_A": 1.901, "bader_charge_e": -2.44}}}, "gap_eV": {"r²SCAN+rVV10": 3.26, "HSE06": 4.05}}}, "changes": {"from": "AlN with La on 8.33% of the cation sites, stress-free", "the barrier to uniform reversal by the layered hexagonal structure, in meV per formula unit": {"r²SCAN+rVV10": 50.8, "r²SCAN": 50.6, "PBEsol": 45.3, "LDA": 47.3, "HSE06": 49.6, "methods_agree_on_the_sign": "yes"}, "the barrier on the lowest free path found, in meV per formula unit": {"r²SCAN+rVV10": 19.7, "r²SCAN": 19.7, "PBEsol": 17.6, "LDA": 18.3, "HSE06": 19.0, "methods_agree_on_the_sign": "yes"}, "the polarisation that reverses by the layered hexagonal structure, in μC/cm²": {"r²SCAN+rVV10": 1.4, "r²SCAN": 1.3, "PBEsol": 1.3, "LDA": 1.3, "methods_agree_on_the_sign": "yes"}}, "r²SCAN+rVV10_structure_at_the_top_by_the_layered_hexagonal_structure": {"cell_A": [[10.215, 0.0, 0.0], [0.0, 11.795, 0.0], [0.0, 0.0, 8.468]], "fractional_positions": {"Al": "0.9997 0.9926 0.9703; 0.1524 0.2603 0.9703; 0.9973 0.1613 0.2187; 0.1466 0.4207 0.2069; 0.9962 0.9962 0.4702; 0.1485 0.2576 0.4702; 0.9973 0.1613 0.7217; 0.1466 0.4207 0.7335; 0.9892 0.5035 0.9702; 0.1573 0.7412 0.9702; 0.9943 0.6628 0.2208; 0.1558 0.8986 0.2216; 0.9854 0.5015 0.4702; 0.1589 0.7456 0.4702; 0.9944 0.6628 0.7196; 0.1558 0.8986 0.7187; 0.5122 0.2740 0.9702; 0.3337 0.2345 0.2167; 0.5154 0.4286 0.2100; 0.5147 0.2671 0.4702; 0.3337 0.2343 0.7237; 0.5155 0.4286 0.7304; 0.3295 0.4980 0.9702; 0.5049 0.7298 0.9701; 0.3297 0.6710 0.2100; 0.5040 0.8907 0.2294; 0.5066 0.7376 0.4702; 0.3297 0.6710 0.7304; 0.5041 0.8908 0.7108; 0.8369 0.2556 0.9701; 0.6709 0.1743 0.2343; 0.8345 0.4138 0.2207; 0.6733 0.9929 0.4701; 0.8389 0.2515 0.4702; 0.6709 0.1743 0.7061; 0.8345 0.4139 0.7197; 0.6801 0.5029 0.9702; 0.8374 0.7457 0.9702; 0.6749 0.6625 0.2203; 0.8402 0.9115 0.2305; 0.6816 0.5021 0.4702; 0.8349 0.7471 0.4702; 0.6749 0.6626 0.7200; 0.8401 0.9116 0.7099", "La": "0.3318 0.0132 0.9703; 0.3341 0.0176 0.4702; 0.3261 0.4938 0.4702; 0.6694 0.0046 0.9702", "N": "0.0001 0.9988 0.2203; 0.1534 0.2561 0.2150; 0.0009 0.1604 0.4704; 0.1266 0.4093 0.4706; 0.9999 0.9988 0.7206; 0.1535 0.2560 0.7260; 0.9973 0.1628 0.9704; 0.1481 0.4218 0.9704; 0.9895 0.5021 0.2183; 0.1584 0.7367 0.2175; 0.9961 0.6616 0.4704; 0.1393 0.9017 0.4705; 0.9895 0.5021 0.7226; 0.1584 0.7368 0.7234; 0.9939 0.6616 0.9705; 0.1448 0.8996 0.9703; 0.3322 0.9485 0.2233; 0.5114 0.2649 0.2214; 0.3322 0.2293 0.4704; 0.5319 0.4208 0.4707; 0.3322 0.9487 0.7173; 0.5114 0.2647 0.7195; 0.3352 0.2252 0.9705; 0.5120 0.4335 0.9702; 0.3285 0.4906 0.1941; 0.5054 0.7286 0.2203; 0.3305 0.6895 0.4706; 0.5268 0.8945 0.4703; 0.3285 0.4907 0.7466; 0.5054 0.7287 0.7205; 0.3288 0.6641 0.9703; 0.5033 0.8827 0.9705; 0.6715 0.0026 0.2460; 0.8385 0.2498 0.2256; 0.6677 0.1731 0.4703; 0.8330 0.4140 0.4704; 0.6713 0.0025 0.6947; 0.8384 0.2498 0.7152; 0.6688 0.1997 0.9706; 0.8367 0.4147 0.9704; 0.6790 0.5014 0.2164; 0.8344 0.7485 0.2250; 0.6747 0.6614 0.4705; 0.8387 0.9113 0.4703; 0.6790 0.5014 0.7244; 0.8344 0.7486 0.7159; 0.6770 0.6629 0.9704; 0.8540 0.9009 0.9707"}}, "run_times": ["one route's r²SCAN+rVV10 relaxations and elastic bands in our DFT code, with starts and steps from PET-MAD (96 atoms): 1,112 s on 8 vCPUs (Intel Xeon).", "a search for paths with PET-MAD, and its r²SCAN+rVV10 saddles in our DFT code, 2 runs (96 atoms): 2,912 to 7,364 s each on 16 vCPUs (Intel Xeon).", "r²SCAN+rVV10 single points in our DFT code, with a search for lower electronic states and Bader charges (96 atoms): 416 s on 8 vCPUs (Intel Xeon).", "the phases, bands and saddle relaxed again in r²SCAN, in our DFT code, with steps from PET-MAD (96 atoms): 323 s on 8 vCPUs (Intel Xeon).", "r²SCAN single points in our DFT code, with a search for lower electronic states (96 atoms): 193 s on 8 vCPUs (Intel Xeon).", "the phases, bands and saddle relaxed again in PBEsol, in our DFT code, with steps from PET-MAD (96 atoms): 836 s on 8 vCPUs (Intel Xeon).", "PBEsol single points in our DFT code, with a search for lower electronic states (96 atoms): 213 s on 8 vCPUs (Intel Xeon).", "the phases, bands and saddle relaxed again in LDA, in our DFT code, with steps from PET-MAD (96 atoms): 480 s on 8 vCPUs (Intel Xeon).", "LDA single points in our DFT code, with a search for lower electronic states (96 atoms): 110 s on 8 vCPUs (Intel Xeon).", "HSE06 single points in our DFT code, with a search for lower electronic states (96 atoms): 680 s on 16 vCPUs (AMD EPYC).", "r²SCAN+rVV10 single points in our DFT code, with a search for lower electronic states and Berry phases (96 atoms): 173 s on 8 vCPUs (Intel Xeon).", "r²SCAN single points in our DFT code, with a search for lower electronic states and Berry phases (96 atoms): 142 s on 8 vCPUs (Intel Xeon).", "PBEsol single points in our DFT code, with a search for lower electronic states and Berry phases (96 atoms): 107 s on 8 vCPUs (Intel Xeon).", "LDA single points in our DFT code, with a search for lower electronic states and Berry phases (96 atoms): 279 s on 8 vCPUs (Intel Xeon)."]}